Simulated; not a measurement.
{"formula": "IrSe2F", "space_group": "R3m", "property": "refractive index and optical absorption", "method": {"name": "r²SCAN+rVV10 by independent particles, moved to HSE06's gap, without excitons, local fields, phonons or spin–orbit coupling", "program": "dft", "known_error": "In our tests on 54 crystals with direct gaps over 1.2 eV, it missed the refractive index measured below the gap by 3% on average, while Abbe numbers were about a quarter too high, and absorption near the edge was often only half the measured."}, "notes": ["Local fields would lower the index and the absorption most for light polarised perpendicular to its layers. In our tests on four layered semiconductors, that index less the one within the layers was 0.2 to 0.6 too high, so a large birefringence may be half the real one, and a small one many times too small or of the wrong sign. If p, d or f levels of Ir form a band edge, spin–orbit coupling mixes them, which can shrink the spread between polarisations.", "The onsets share the error of HSE06's gap. We have no test on such crystals, and in our tests on nine compounds of Pd, Pt or Ir without moments, none an oxide, fluoride or chloride, HSE06 missed the measured gap by 0.3 eV on average, either way.", "Coordinates of k are in the reciprocal axes of the conventional cell.", "The remaining notes are on the crystal's structure and ground state.", "In our tests on compounds of Rh, Ir, Pd, Pt or Au with oxygen or a halogen, the gap in r²SCAN+rVV10 was typically 30 to 50% narrower than HSE06's, which may itself be too wide.", "With spin–orbit coupling a gap in r²SCAN+rVV10 is usually too narrow, so it needn't be nearer the real one than the gap without."], "caution": "Some of these results are doubtful; see the notes after them.", "structure": {"cell": {"a": 3.783, "c": 19.683}, "sites": [["Ir", "3a", 0, 0, 0], ["Se", "3a", 0, 0, 0.2649], ["Se", "3a", 0, 0, 0.7167], ["F", "3a", 0, 0, 0.8079]], "relaxed_in": "r²SCAN+rVV10", "starting_structure": "a calculated one from the Alexandria database"}, "values": {"refractive_index_at_long_wavelengths": 2.97, "electronic_permittivity": 8.84, "refractive_index_at_589_nm": 3.48, "refractive_index_at_589_nm_by_polarisation": {"across c": 3.8, "along c": 2.73}, "birefringence_at_long_wavelengths": 0.681, "birefringence_at_589_nm": 1.064, "abbe_number": null, "onset_of_direct_absorption_at_1_per_μm_eV": 2.46, "onset_above_band_gap_eV": 0.21, "onset_of_direct_absorption_at_10_per_μm_eV": 2.59, "direct_absorption_at_589_nm_per_μm": 0, "efficiency_of_an_ideal_solar_cell_0.5_μm_thick_by_direct_absorption_percent": 11.9}, "ground_state": {"method": "r²SCAN+rVV10", "program": "dft", "energy_above_hull_meV_per_atom": 142, "magnetic_order": "none"}, "notes_on_the_results": {"notes": ["Every transition is moved up by 0.48 eV, which makes the least direct gap 2.45 eV, as in HSE06. The band gap in HSE06 is 2.25 eV, and without phonons nothing is absorbed between the two.", "The transition across r²SCAN+rVV10's least direct gap, at the zone-boundary point k = (0, 0, 1.5), is allowed: its Kane energy 2|p|²/m is 3.04 eV, as a mean over polarisations (4.6 across c and 0.00 along c). That is summed over the 2 transitions within about 0.03 eV of the lowest.", "Some polarisation reaches 1 per μm at 2.45 eV, and at 2.56 eV all of them do, a spread of 0.11 eV. By axis, it is first reached at 2.45 eV across c and 2.56 eV along c.", "Up to 9 eV, the mean ε₂, smoothed by 0.1 eV, has peaks of 15 at 3.0 eV, 12 at 3.6 eV, 13 at 4.2 eV and 6.3 at 7.2 eV.", "The mean index rises by 1.0065 from 656 to 486 nm, for an Abbe number of 2.5, which doesn't count, since the crystal absorbs at or near those wavelengths.", "Sunlight (AM1.5G) offers 9.7 mA/cm² above the band gap of 2.25 eV, of which a film 500 nm thick on a mirror, with no reflection at its front, absorbs 6.6 by direct transitions. With only the radiative loss of a perfect absorber with that gap, a film's efficiency would be 11.9%.", "Spin–orbit coupling, which is left out, narrows the least direct gap by 0.25 eV, and may move the onsets by as much. A solar cell's efficiency could be far from this one."]}, "run_times": {"this_property": ["HSE06 single point with band energies (4 atoms, 108 k-points, bands at 6 k-points): 14 s on 16 vCPUs (Intel Xeon).", "r²SCAN+rVV10 single point with independent-particle optics (4 atoms, 242 k-points, 121-point k-mesh for the optics, 50 bands, k·p interpolation between the k-points): 23 s on 4 vCPUs (AMD EPYC).", "r²SCAN+rVV10 single point with independent-particle optics (4 atoms, 242 k-points, 1 k-point for the optics, 13 empty bands): 20 s on 4 vCPUs (Intel Xeon).", "Together these used 6.6 vCPU-minutes."]}}